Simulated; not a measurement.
{"formula": "Ir2Zn3Ga", "space_group": "C2/c", "property": "Mössbauer parameters", "of": {"nucleus": "193Ir"}, "method": {"name": "r²SCAN", "program": "dft", "known_error": "These runs use's own PAW data, which differ from the ground state's."}, "notes": ["Spin–orbit coupling is left out, which can move the gradients at and beside Ir. In our tests it moved some heavy elements' by next to nothing, and Bi's in Bi₂Se₃ by over half."], "structure": {"cell": {"a": 5.025, "b": 9.602, "c": 8.341, "beta": 103.42}, "sites": [["Ir", "8f", 0.1329, 0.1277, 0.0083], ["Zn", "4e", 0, 0.7198, 0.25], ["Zn", "8f", 0.1141, 0.3761, 0.463], ["Ga", "4e", 0, 0.0186, 0.25]], "relaxed_in": "r²SCAN", "starting_structure": "a calculated one from the Alexandria database"}, "values": {"sites": {"Ir": {"isomer_shift_mm_per_s": -0.08, "quadrupole_splitting_mm_per_s": -5.47, "Vzz_1e21_V_per_m2": -35.4, "asymmetry": 0.07, "Vzz_axis": "towards a neighbouring Ir"}}}, "ground_state": {"method": "r²SCAN", "program": "dft", "energy_above_hull_meV_per_atom": 100, "magnetic_order": "none"}, "notes_on_the_results": {"notes": ["The parameters are for atoms at rest. Velocities are for the γ ray of 73 keV. The splitting has the sign of eQVzz, for the ground level's tabulated quadrupole moment Q of +751 mb (Stone, IAEA, INDC(NDS)-0833, 2021).", "By Löwdin's projections in the DFT code, Ir's d orbitals hold 8.40 electrons, and dxy + dx²−y² − (dxz + dyz)/2 − dz² is +0.14, with z along the axis of Vzz. These counts move charge from anions to cations, so they compare only between sites with like neighbours, and to about 0.03 electron. A positive imbalance makes Vzz more positive, but uneven p orbitals, which aren't counted, often outweigh it.", "The isomer shift is against Ir metal, from the density at the nucleus by a straight line that is fitted to the measured shifts of 7 sites. So few sites make the known error itself unsure, and five of them are complex ions, which we calculated in salts of our own choice."]}, "run_times": {"this_property": ["r²SCAN single point with electric field gradients (12 atoms, 960 k-points): 3.8 min on 4 vCPUs (Intel Xeon).", "r²SCAN single point with electric field gradients on a coarser k-mesh as a check (12 atoms, 480 k-points): 40 s on 4 vCPUs (Intel Xeon).", "r²SCAN single point (12 atoms, 480 k-points): 17 s on 16 vCPUs (AMD EPYC).", "Together these used 23 vCPU-minutes."]}}